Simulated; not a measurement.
{"layers_of": "dmap", "formula": "C5H12NO", "series": "Only the coverage changes.", "abbreviations": {"dmap": "1-dimethylamino-2-propoxide, C5H12NO"}, "face": "NiSi(111)", "about": "Part of a network of reactions for the thermal atomic layer deposition of NiSi on itself. The slab was cut from the crystal at rev-vdW-DF2's lattice (a = 5.156, b = 3.364, c = 5.600 Å), and is 8.2 Å thick, with its lowest 57% of atoms held and Ni and Si outermost. In rev-vdW-DF2 it had the lowest surface energy, by only 1 to 3%, of 39 endings of 9 low-index faces that aren't polar, each in its smallest cell, at chemical potentials midway between those of the film's equilibria with its two neighbouring solids. In rev-vdW-DF2's tests of this slab with Cl, CO and an adatom, a finer k-mesh than the energies' moved an energy of adsorption by up to 0.01 eV (0.8%), a wider cell (where the site was the same) by 0.009 eV (0.7%), and more held layers by 0.03 eV (2.3%), where the percentages are of those energies' mean size.", "method": "Plane-wave PAW DFT in our DFT code. rev-vdW-DF2 made the structures and vibrations, from starts that learned potentials proposed, and r²SCAN+rVV10, optB88-vdW and RPBE are single points on those structures. optB88-vdW is close kin to rev-vdW-DF2, so their agreement shows little. RPBE has no dispersion, so it binds large fragments too weakly, to the slab and to each other. A star marks what is adsorbed. Energies are electronic, with no zero-point energy unless they say so. PET-MAD ran with D3 dispersion. The slab is Ni56Si64, with its lowest 68 atoms held, in a cell of 1.54 nm² by 30 Å, with a dipole correction. Its k-mesh is 2×2 shifted for structures and 3×3 shifted for energies, which are extrapolated from a Gaussian smearing of 0.2 eV. Each energy had a search for lower electronic states. rev-vdW-DF2's also tested for a magnet, and the other methods have spin only where it found one. Each layer is the lowest that was found with every copy whole and touching the slab, and with no atom of the slab over about 1.8 Å from its site. It has to repeat with the cell, so an order that doesn't fit is missed. Copies may not come within bonding distance, of about 1.25 single bonds, except by metal, Si or B atoms, or as bare P. Nothing here tests a layer against breaking up, or against a compound of the film. The cell holds only a few copies, and some counts can't pack evenly in it. So where the binding jumps, and by how much, depends on the cell as well as on the ligand. ", "known_errors": ["Against 9 binding energies of H, O and small molecules on Ru, Rh and Ir, derived from measurements, the mean absolute error was 0.33 eV (29% of the mean size) in rev-vdW-DF2, 0.49 (43%) in r²SCAN+rVV10, 0.33 (29%) in optB88-vdW and 0.29 (25%) in RPBE. In rev-vdW-DF2, all of them were too strong. RPBE's error is mostly that of NH₃ and two alkanes, which it binds too weakly or not at all. In rev-vdW-DF2, 7 differences between them of over 0.2 eV (0.61 on average) were 25% off, and 100% had the right sign. So rev-vdW-DF2 missed our pass mark (0.2 eV and 25%, with differences under 50% off and 85% right in sign). Trends between faces are barely tested. No measured case had a halogen, a precursor or a large ligand, or was on Mo or a compound.", "Against the 7 densest layers seen in vacuum on Ru and Rh, the mean absolute error was 0.10 of a layer (17% of the mean size) in rev-vdW-DF2, 0.14 (23%) in r²SCAN+rVV10, 0.10 (17%) in optB88-vdW and 0.08 (14%) in RPBE. Ours end where one more molecule binds by under 30 kT, partly at assumed temperatures, and Cl's and Br's were 56% and 31% too dense in rev-vdW-DF2, though slow sticking may limit the measured ones. Against 2 measured falls of binding with coverage on Ru, the mean absolute error was 0.18 eV (41% of the mean size) in rev-vdW-DF2, 0.15 (34%) in r²SCAN+rVV10, 0.18 (40%) in optB88-vdW and 0.07 (16%) in RPBE. So rev-vdW-DF2 met our pass mark (20% in the layers, and 0.2 eV and 50% in the falls). No measured case was of a large ligand, or on Mo or a compound.", "For 42 random fragments and faces, a search twice as long from another seed differed by 0.010 eV a copy on average over 216 counts (4% of their mean change with coverage), and 0.24 at worst, where no atom of the slab had moved by over 0.8 Å. Where one had, it was 0.037 eV a copy on average over 69 counts (11% of their mean change with coverage), and 0.23 at worst.", "In 54 random cases with no spin in the narrower cells, VASP's r²SCAN+rVV10 gave the changes in a copy's mean energy with coverage within 0.011 eV of this program's on average (2.4% of their mean size), and 0.05 eV at worst."], "search": "At each count the learned potential PET-MAD began 48 to 128 relaxations, of ordered and random arrangements and of changes to the lowest. Another learned potential also ranked the lowest, with short anneals. DFT relaxed up to 5 of each count, and a lower one may exist.", "reaction": "5 CH4(g) + H2O(g) + NH3(g) → dmap* + 6.5 H2(g)", "how_to_read": "A further copy's energy is the mean for those added since the row before. Structures have z from the clean slab's highest atom, and leave out H. Distances between copies leave out H.", "clean_face_in_rev-vdW-DF2": {"sides_Å": [[12.78, 0.0], [-2.39, 12.08]], "repeats_of_its_smallest_cell": 4, "work_function_eV": 4.92, "highest_atoms_Å": "Ni 0.69 3.91 -1.69; Ni 6.48 6.93 -1.69; Ni -0.51 9.95 -1.69; Ni 7.68 0.89 -1.69; Ni 2.95 5.35 -1.38; Ni 8.74 8.37 -1.38; Ni 1.75 11.39 -1.38; Ni 9.93 2.33 -1.38; Si 2.22 7.40 -0.60; Si 8.01 10.42 -0.60; Si 3.42 1.36 -0.60; Si 9.21 4.38 -0.60; Ni 4.51 3.48 -0.51; Ni 10.30 6.50 -0.51; Ni 3.31 9.52 -0.51; Ni 11.50 0.46 -0.51; Si -0.56 5.36 -0.29; Si 5.24 8.38 -0.29; Si -1.75 11.40 -0.29; Si 6.43 2.34 -0.29; Si 4.90 5.86 -0.21; Si 10.69 8.88 -0.21; Si 3.70 11.90 -0.21; Si 11.89 2.84 -0.21; Ni 1.05 1.61 -0.25; Ni 6.84 4.63 -0.25; Ni -0.15 7.65 -0.25; Ni 5.65 10.67 -0.25; Si 2.29 3.52 0.00; Si 8.08 6.54 0.00; Si 1.09 9.56 0.00; Si 9.28 0.50 0.00"}, "layers": [{"copies": 1, "per_nm²": 0.6, "each_further_copy_eV": {"rev-vdW-DF2": 2.42, "r²SCAN+rVV10": 2.68, "optB88-vdW": 2.28, "RPBE": 5.03, "range": "2.75 eV, 89% of their mean size (0.40 eV without RPBE)", "signs": "agree"}, "in_rev-vdW-DF2": {"copies_by_their_bonds": {"N to 1 Si; O to 1 Si": 1}, "bonds_to_the_slab_Å": {"N–Si": "2.08", "O–Si": "1.69"}, "mean_bader_charge_e": -0.82, "work_function_eV": 3.84, "largest_move_of_a_slab_atom_Å": 0.37, "structure_Å": "C 9.44 10.02 3.37; C 9.37 9.06 2.19; O 10.53 9.28 1.39; C 9.30 7.58 2.62; N 8.13 6.80 2.10; C 8.24 5.43 2.68; C 6.86 7.40 2.58"}}, {"copies": 2, "per_nm²": 1.3, "each_further_copy_eV": {"rev-vdW-DF2": 2.63, "r²SCAN+rVV10": 2.92, "optB88-vdW": 2.43, "RPBE": 5.4, "range": "2.97 eV, 89% of their mean size (0.49 eV without RPBE)", "signs": "agree"}, "mean_of_all_copies_eV": {"rev-vdW-DF2": 2.53, "r²SCAN+rVV10": 2.8, "optB88-vdW": 2.36, "RPBE": 5.22}, "in_rev-vdW-DF2": {"copies_by_their_bonds": {"N to 1 Si; O to 1 Si": 2}, "bonds_to_the_slab_Å": {"N–Si": "2.09 to 2.13", "O–Si": "1.69 to 1.71"}, "to_the_nearest_other_copy_Å": "3.33", "mean_bader_charge_e": -0.85, "work_function_eV": 3.06, "largest_move_of_a_slab_atom_Å": 0.37, "structure_Å": "C 9.29 10.10 3.35; C 9.30 9.10 2.20; O 10.47 9.33 1.43; C 9.26 7.63 2.68; N 8.13 6.82 2.15; C 8.27 5.44 2.70; C 6.84 7.38 2.63; C 4.71 11.31 3.21; C 3.28 11.44 2.67; O 3.24 12.19 1.46; C 2.67 10.04 2.59; N 1.26 9.90 2.08; C 0.41 11.06 2.47; C 0.70 8.66 2.69"}}, {"copies": 3, "per_nm²": 1.9, "each_further_copy_eV": {"rev-vdW-DF2": 2.81, "r²SCAN+rVV10": 3.15, "optB88-vdW": 2.6, "RPBE": 5.56, "range": "2.96 eV, 84% of their mean size (0.55 eV without RPBE)", "signs": "agree"}, "mean_of_all_copies_eV": {"rev-vdW-DF2": 2.62, "r²SCAN+rVV10": 2.92, "optB88-vdW": 2.44, "RPBE": 5.33}, "in_rev-vdW-DF2": {"copies_by_their_bonds": {"N to 1 Si; O to 1 Si": 3}, "bonds_to_the_slab_Å": {"N–Si": "2.13 to 2.15", "O–Si": "1.71 to 1.72"}, "to_the_nearest_other_copy_Å": "3.33 to 3.78", "mean_bader_charge_e": -0.87, "work_function_eV": 2.56, "largest_move_of_a_slab_atom_Å": 0.35, "structure_Å": "C -0.87 2.53 3.76; C -0.18 2.92 2.46; O -1.20 3.23 1.51; C 0.78 4.11 2.65; N 2.18 3.96 2.12; C 2.90 5.21 2.45; C 2.87 2.83 2.79; C 9.20 10.08 3.36; C 9.27 9.07 2.22; O 10.44 9.33 1.47; C 9.28 7.60 2.70; N 8.18 6.75 2.17; C 8.39 5.37 2.69; C 6.87 7.25 2.66; C 4.76 11.35 3.21; C 3.32 11.48 2.69; O 3.26 12.22 1.48; C 2.69 10.09 2.63; N 1.28 9.97 2.12; C 0.45 11.14 2.50; C 0.69 8.76 2.74"}}, {"copies": 4, "per_nm²": 2.6, "each_further_copy_eV": {"rev-vdW-DF2": 2.62, "r²SCAN+rVV10": 3.13, "optB88-vdW": 2.17, "RPBE": 5.5, "range": "3.33 eV, 99% of their mean size (0.96 eV without RPBE)", "signs": "agree"}, "mean_of_all_copies_eV": {"rev-vdW-DF2": 2.62, "r²SCAN+rVV10": 2.97, "optB88-vdW": 2.37, "RPBE": 5.37}, "in_rev-vdW-DF2": {"copies_by_their_bonds": {"O to 1 Si": 4}, "bonds_to_the_slab_Å": {"O–Si": "1.68"}, "to_the_nearest_other_copy_Å": "3.37 to 3.38", "mean_bader_charge_e": -0.79, "work_function_eV": 3.01, "largest_move_of_a_slab_atom_Å": 0.13, "structure_Å": "C 2.86 4.74 3.69; C 1.86 4.73 2.54; O 2.19 3.64 1.68; C 0.43 4.54 3.06; N -0.56 5.42 2.42; C -1.91 4.98 2.74; C -0.37 6.81 2.83; C 8.63 7.75 3.71; C 7.65 7.74 2.54; O 8.00 6.65 1.68; C 6.21 7.55 3.04; N 5.24 8.44 2.40; C 3.88 8.02 2.73; C 5.44 9.83 2.82; C 1.66 10.79 3.69; C 0.67 10.77 2.54; O 1.00 9.68 1.68; C -0.77 10.58 3.06; N -1.75 11.46 2.42; C -3.11 11.02 2.74; C -1.57 12.85 2.83; C 9.83 1.71 3.71; C 8.85 1.70 2.54; O 9.19 0.61 1.68; C 7.40 1.51 3.04; N 6.43 2.40 2.40; C 5.07 1.98 2.72; C 6.63 3.79 2.82"}}, {"copies": 5, "per_nm²": 3.2, "each_further_copy_eV": {"rev-vdW-DF2": 4.55, "r²SCAN+rVV10": 4.9, "optB88-vdW": 4.33, "RPBE": 6.82, "range": "2.49 eV, 48% of their mean size (0.57 eV without RPBE)", "signs": "agree"}, "mean_of_all_copies_eV": {"rev-vdW-DF2": 3.01, "r²SCAN+rVV10": 3.36, "optB88-vdW": 2.76, "RPBE": 5.66}, "in_rev-vdW-DF2": {"copies_by_their_bonds": {"O to 1 Si": 3, "N to 1 Si; O to 1 Si": 2}, "bonds_to_the_slab_Å": {"N–Si": "2.11 to 2.20", "O–Si": "1.67 to 1.70"}, "to_the_nearest_other_copy_Å": "2.99 to 3.13", "mean_bader_charge_e": -0.83, "work_function_eV": 2.99, "largest_move_of_a_slab_atom_Å": 0.39, "structure_Å": "C 8.88 10.13 3.17; C 9.41 8.87 2.51; O 10.37 9.23 1.52; C 10.13 7.89 3.46; N 9.35 7.45 4.62; C 9.58 6.04 4.92; C 9.59 8.26 5.80; C 2.31 13.25 3.28; C 2.38 12.27 2.13; O 3.56 12.46 1.38; C 2.29 10.81 2.60; N 1.06 10.11 2.12; C -0.14 10.87 2.58; C 1.04 8.77 2.75; C 2.16 5.78 3.05; C 2.63 4.35 2.96; O 2.07 3.70 1.81; C 2.15 3.57 4.20; N 2.73 4.08 5.44; C 4.05 3.54 5.72; C 1.85 3.88 6.58; C 7.98 1.78 3.44; C 9.33 1.53 2.79; O 9.17 0.66 1.69; C 9.93 2.88 2.44; N 11.36 2.94 2.02; C 12.18 1.89 2.67; C 11.85 4.27 2.45; C 6.32 5.86 3.28; C 5.66 6.91 2.40; O 4.69 6.30 1.54; C 4.95 8.03 3.16; N 5.83 8.83 4.03; C 5.84 8.36 5.40; C 5.51 10.24 3.98"}}, {"copies": 6, "per_nm²": 3.9, "each_further_copy_eV": {"rev-vdW-DF2": 3.96, "r²SCAN+rVV10": 4.48, "optB88-vdW": 3.57, "RPBE": 6.54, "range": "2.97 eV, 64% of their mean size (0.91 eV without RPBE)", "signs": "agree"}, "mean_of_all_copies_eV": {"rev-vdW-DF2": 3.17, "r²SCAN+rVV10": 3.54, "optB88-vdW": 2.9, "RPBE": 5.81}, "in_rev-vdW-DF2": {"copies_by_their_bonds": {"O to 1 Si": 3, "O to 2 Si": 2, "N to 1 Si; O to 1 Si": 1}, "bonds_to_the_slab_Å": {"N–Si": "2.33", "O–Si": "1.67 to 1.92"}, "to_the_nearest_other_copy_Å": "3.03 to 3.27", "mean_bader_charge_e": -0.84, "work_function_eV": 2.98, "largest_move_of_a_slab_atom_Å": 0.22, "structure_Å": "C 6.73 0.57 2.78; C 8.16 1.05 2.82; O 9.01 0.51 1.78; C 8.82 0.61 4.14; N 8.04 0.92 5.34; C 8.58 0.23 6.50; C 7.95 2.35 5.58; C 4.20 3.17 2.85; C 3.18 4.27 2.62; O 2.14 3.87 1.71; C 2.48 4.74 3.90; N 3.39 5.21 4.94; C 3.72 4.18 5.92; C 2.89 6.40 5.63; C 0.56 8.44 3.09; C 0.68 9.95 2.95; O 1.21 10.28 1.65; C 1.62 10.63 3.96; N 1.03 11.02 5.25; C 2.00 11.82 5.99; C 0.56 9.91 6.05; C 9.93 9.15 3.10; C 9.76 10.30 2.15; O 10.77 10.19 1.08; C 9.79 11.66 2.84; N 10.88 11.85 3.80; C 11.74 12.98 3.50; C 10.42 11.89 5.18; C 7.61 5.19 3.22; C 7.37 6.64 2.84; O 8.08 7.05 1.68; C 5.87 6.86 2.71; N 5.44 8.18 2.19; C 4.04 8.37 2.58; C 6.24 9.29 2.71; C 10.62 3.04 2.60; C 11.77 3.99 2.41; O 12.00 4.14 0.96; C 11.51 5.34 3.07; N 11.01 5.16 4.44; C 10.54 6.39 5.04; C 11.95 4.50 5.34"}}, {"copies": 7, "per_nm²": 4.5, "each_further_copy_eV": {"rev-vdW-DF2": 6.83, "r²SCAN+rVV10": 7.16, "optB88-vdW": 6.36, "RPBE": 10.84, "range": "4.48 eV, 57% of their mean size (0.80 eV without RPBE)", "signs": "agree"}, "mean_of_all_copies_eV": {"rev-vdW-DF2": 3.69, "r²SCAN+rVV10": 4.06, "optB88-vdW": 3.39, "RPBE": 6.53}, "in_rev-vdW-DF2": {"copies_by_their_bonds": {"O to 1 Si": 6, "N to 1 Si; O to 1 Si": 1}, "bonds_to_the_slab_Å": {"N–Si": "2.29", "O–Si": "1.66 to 1.70"}, "to_the_nearest_other_copy_Å": "2.82 to 3.06", "mean_bader_charge_e": -0.81, "work_function_eV": 3.42, "largest_move_of_a_slab_atom_Å": 0.64, "structure_Å": "C 10.90 10.34 3.32; C 10.00 9.23 2.83; O 10.59 8.55 1.72; C 9.66 8.16 3.89; N 8.92 8.68 5.05; C 7.91 7.78 5.58; C 9.73 9.18 6.16; C 2.62 5.17 3.35; C 2.73 3.78 2.79; O 1.91 3.70 1.62; C 2.20 2.83 3.87; N 2.80 1.51 3.94; C 2.25 0.79 5.08; C 2.64 0.83 2.67; C 9.13 13.23 3.12; C 7.99 12.29 2.80; O 7.00 12.86 1.89; C 7.35 11.68 4.05; N 7.01 12.49 5.23; C 6.10 11.69 6.06; C 8.16 12.89 6.03; C 1.89 10.03 3.88; C 1.56 8.99 2.84; O 0.84 9.62 1.75; C 0.74 7.84 3.46; N 1.04 7.49 4.85; C 0.13 7.94 5.88; C 2.40 7.44 5.37; C 6.06 5.29 3.18; C 5.63 6.35 2.21; O 4.64 5.88 1.32; C 5.10 7.62 2.81; N 5.58 8.76 2.03; C 7.00 8.97 2.32; C 4.84 9.95 2.44; C 9.50 3.94 2.49; C 10.92 4.40 2.25; O 11.67 3.44 1.48; C 11.70 4.74 3.55; N 11.21 4.16 4.81; C 10.16 4.98 5.41; C 12.28 4.01 5.79; C 6.03 0.62 3.33; C 6.21 2.10 3.19; O 6.83 2.41 1.92; C 7.10 2.59 4.35; N 6.52 2.32 5.68; C 7.42 2.83 6.70; C 5.19 2.87 5.89"}}, {"copies": 8, "per_nm²": 5.2, "mean_of_all_copies_eV": {"rev-vdW-DF2": 4.68, "r²SCAN+rVV10": 5.05, "optB88-vdW": 4.42, "RPBE": 7.79}, "in_rev-vdW-DF2": {"copies_by_their_bonds": {"O to 1 Si": 5, "N to 1 Si; O to 1 Si": 2, "C to 1 Ni; H to 1 Ni; N to 1 Si; O to 1 Si": 1}, "bonds_to_the_slab_Å": {"C–Ni": "2.31", "H–Ni": "1.70", "N–Si": "2.06 to 2.12", "O–Si": "1.71 to 1.78"}, "to_the_nearest_other_copy_Å": "2.74 to 2.96", "mean_bader_charge_e": -0.83, "work_function_eV": 2.55, "largest_move_of_a_slab_atom_Å": 1.41, "structure_Å": "C 5.22 5.91 3.95; C 5.29 6.53 2.54; O 4.40 6.03 1.53; C 4.97 7.98 2.73; N 5.67 8.89 1.82; C 7.09 8.97 2.15; C 5.12 10.18 2.19; C 12.30 2.97 3.89; C 12.10 3.61 2.51; O 11.40 2.80 1.56; C 11.24 4.83 2.75; N 11.87 5.84 3.56; C 12.06 5.75 4.98; C 12.73 6.66 2.75; C 11.17 8.86 3.92; C 11.28 9.43 2.51; O 10.38 8.82 1.58; C 10.96 10.89 2.59; N 11.76 11.77 1.73; C 13.16 11.82 2.13; C 11.21 13.08 2.03; C 6.02 0.11 3.93; C 6.34 0.59 2.52; O 5.59 -0.06 1.51; C 6.00 2.03 2.47; N 6.90 2.81 1.61; C 8.27 2.80 2.11; C 6.41 4.14 1.82; C 1.43 10.22 5.00; C 2.28 9.25 4.17; O 1.79 8.97 2.83; C 2.40 7.96 4.99; N 2.88 8.20 6.36; C 2.76 6.99 7.16; C 4.22 8.74 6.45; C 8.43 7.66 4.27; C 8.85 6.37 3.60; O 8.39 6.20 2.21; C 8.41 5.18 4.53; N 7.98 5.51 5.89; C 7.13 4.45 6.42; C 9.08 5.73 6.83; C 7.26 13.52 4.29; C 7.96 12.43 3.50; O 7.36 12.16 2.21; C 7.96 11.16 4.39; N 8.28 11.42 5.80; C 7.88 10.33 6.67; C 9.66 11.82 6.06; C 2.37 5.04 3.59; C 3.04 3.82 3.03; O 2.38 3.46 1.80; C 3.04 2.67 4.08; N 3.45 3.11 5.43; C 2.31 3.26 6.33; C 4.42 2.23 6.06"}}], "denser_layers": "The search stopped once further copies bound over 3.5 eV more weakly than a lone one on PET-MAD. Beyond 6 in the cell further copies bind over 3.5 eV more weakly than a lone one in rev-vdW-DF2, so those rows are forced packings. A real layer may saturate well before that, or take up more by rebuilding the face further.", "unevenness": "In rev-vdW-DF2 these counts lie above patches of a thinner and a denser layer: 5 (0.30 eV a cell). Either the copies gather into islands, or the denser layer rebuilds the face, or the cell or the search missed a lower arrangement.", "doubts": ["Some of these results are doubtful; see the notes after them."], "notes_on_the_results": {"doubts": ["With 8 in the cell, atoms of the slab move by up to 1.4 Å, which the listed structures don't show. So those energies include a lifting of atoms or a rebuilding of the face, which wasn't searched for itself. They can lie several eV a cell above the lowest, so no further copy's energy is listed between such a row and the next."]}, "run_times": ["a search for a fragment's layers with the learned potential PET-MAD (272 atoms): 9,160 s on 16 vCPUs (AMD EPYC).", "anneals by molecular dynamics, and relaxations with a learned potential, and not DFT, 8 runs (139 to 272 atoms): 132 to 192 s each on one shared H100.", "relaxations with a learned potential, and not DFT, 8 runs (139 to 272 atoms): 1 to 3 s each on one shared H100.", "rev-vdW-DF2 relaxation of a slab in our DFT code, 34 runs (120 to 272 atoms): 55 to 946 s each on 16 vCPUs (AMD EPYC).", "rev-vdW-DF2 single point on a slab in our DFT code, with a search for lower electronic states, 6 runs (120 to 196 atoms): 90 to 1,225 s each on 16 vCPUs (AMD EPYC, Intel Xeon).", "r²SCAN+rVV10 single point on a slab in our DFT code, with a search for lower electronic states, 5 runs (120 to 196 atoms): 434 to 599 s each on 16 vCPUs (AMD EPYC).", "optB88-vdW single point on a slab in our DFT code, with a search for lower electronic states, 5 runs (120 to 196 atoms): 120 to 208 s each on 16 vCPUs (AMD EPYC, Intel Xeon).", "RPBE single point on a slab in our DFT code, with a search for lower electronic states, 5 runs (120 to 196 atoms): 107 to 162 s each on 16 vCPUs (AMD EPYC).", "rev-vdW-DF2 single point on a slab in our DFT code, with a search for lower electronic states, 4 runs (215 to 272 atoms): 584 to 695 s each on 32 vCPUs (AMD EPYC, Intel Xeon).", "r²SCAN+rVV10 single point on a slab in our DFT code, with a search for lower electronic states, 4 runs (215 to 272 atoms): 279 to 375 s each on 32 vCPUs (AMD EPYC, Intel Xeon).", "optB88-vdW single point on a slab in our DFT code, with a search for lower electronic states, 4 runs (215 to 272 atoms): 108 to 205 s each on 32 vCPUs (AMD EPYC, Intel Xeon).", "RPBE single point on a slab in our DFT code, with a search for lower electronic states, 4 runs (215 to 272 atoms): 80 to 100 s each on 32 vCPUs (AMD EPYC, Intel Xeon)."]}